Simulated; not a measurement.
{"formula": "CsAcVS4", "space_group": "P2_1/m", "property": "refractive index and optical absorption", "method": {"name": "r²SCAN+rVV10 by independent particles, moved to HSE06's gap, without excitons, local fields, phonons or spin–orbit coupling", "program": "dft", "known_error": "We have no test on magnets, and in our tests on 54 other crystals with direct gaps over 1.2 eV, it missed the refractive index measured below the gap by 3% on average."}, "notes": ["HSE06 can open a false gap in a magnetic chalcogenide, pnictide or intermetallic compound of V, Cr, Fe, Co or Ni that is really a metal, or make a real gap far too wide: in one of our tests three times the measured one.", "The onsets share the error of HSE06's gap. In our tests on 44 magnetic insulators of 3d metals, HSE06 missed the measured gap, mostly an edge of absorption, by 0.7 eV on average, and was usually too wide.", "The remaining notes are on the crystal's structure and ground state.", "Without a U, the gap in r²SCAN+rVV10 of a compound with moments on an open d shell can be several times too narrow.", "r²SCAN+rVV10 can choose the wrong magnetic order, or give one to a crystal that really has none."], "caution": "Some of these results are doubtful; see the notes after them.", "values": {"refractive_index_at_long_wavelengths": 2.2, "electronic_permittivity": 4.85, "refractive_index_at_589_nm": 2.48, "refractive_index_at_589_nm_by_polarisation": {"at 9° from b": 2.19, "nearly perpendicular to the ab plane": 2.23, "at 3° from a": 2.95}, "birefringence_at_long_wavelengths": 0.214, "birefringence_at_589_nm": 0.769, "abbe_number": null, "onset_of_direct_absorption_at_1_per_μm_eV": 2.0, "onset_above_band_gap_eV": 0.1, "onset_of_direct_absorption_at_10_per_μm_eV": 2.25, "direct_absorption_at_589_nm_per_μm": 1.2, "efficiency_of_an_ideal_solar_cell_0.5_μm_thick_by_direct_absorption_percent": 20.7}, "structure": {"cell": {"a": 6.866, "b": 6.784, "c": 9.431, "beta": 108.38}, "sites": [["Cs", "2e", 0.2285, 0.25, 0.4373], ["Ac", "2e", 0.2669, 0.25, 0.9521], ["V", "2e", 0.7126, 0.25, 0.8233], ["S", "2e", 0.8903, 0.25, 0.062], ["S", "2e", 0.8951, 0.25, 0.6717], ["S", "4f", 0.5041, 0.0006, 0.2132]], "relaxed_in": "r²SCAN+rVV10", "starting_structure": "a calculated one from the Alexandria database"}, "ground_state": {"method": "r²SCAN+rVV10", "program": "dft", "energy_above_hull_meV_per_atom": 48, "magnetic_order": "antiferromagnetic"}, "notes_on_the_results": {"notes": ["Every transition is moved up by 1.57 eV, which makes the least direct gap 1.90 eV, as in HSE06. That is also its band gap.", "The transition across r²SCAN+rVV10's least direct gap is forbidden or nearly so: its Kane energy 2|p|²/m is under 0.01 eV. The first transition at that point whose mean Kane energy is 1 eV or more lies 3.00 eV higher.", "Some polarisation reaches 1 per μm at 1.93 eV, and at 2.55 eV all of them do, a spread of 0.62 eV. The first polarisation lies at 31° from b and the last at 23° from c, 80° apart. In between, the strongest absorption falls back to 1.7 per μm, at 2.12 eV.", "Up to 9 eV, the mean ε₂, smoothed by 0.1 eV, has peaks of 2.4 at 2.4 eV and 5.9 at 5.7 eV.", "Light of 589 nm lies above the direct gap, so the index there is the real part of a complex one, which we haven't tested and which can change fast with the wavelength. The mean index doesn't rise from 656 nm to 486, where it is 2.40 and 2.01, so it has no Abbe number.", "Sunlight (AM1.5G) offers 17.0 mA/cm² above the band gap of 1.90 eV, of which a film 500 nm thick on a mirror, with no reflection at its front, absorbs 14.1. With only the radiative loss of a perfect absorber with that gap, a film's efficiency would be 20.7%. That is as uncertain as the absorption near the edge.", "The shift exceeds the gap that it corrects, so the strength of the absorption near the edge is uncertain. Where that absorption is strong, the index is uncertain too, even at long wavelengths. In a magnet one shift for all transitions is crude, and those within an ion's own shell, which colour many such crystals, are missing.", "The remaining notes are on the crystal's structure and ground state.", "The ground state's band edges weren't searched for again with spin–orbit coupling, so its gap with that may be too wide."]}, "run_times": {"this_property": ["HSE06 single point with band energies (28 atoms, 6 k-points, bands at 2 k-points, spin-polarised): 1.8 min on 32 vCPUs (Intel Xeon).", "r²SCAN+rVV10 single point with independent-particle optics, 2 runs (28 atoms, 48 k-points, spin-polarised): 8.5 min (1 k-point for the optics, 104 empty bands) and 3.6 h (214 empty bands, k·p interpolation between the k-points) on 16 vCPUs (Intel Xeon).", "Together these used 61 vCPU-hours."]}}